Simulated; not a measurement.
{"material": "amorphous SiO₂/largely crystalline HfO₂ with an oxide layer of 50% Ce and 50% Ga", "family": "dipole layers between amorphous silica and largely crystalline hafnia", "design": {"dopant": "Ce", "codopant": "Ga", "share": 50}, "added_cations_1e14_per_cm2": {"Ce": 3.63, "Ga": 3.63}, "method": "Learned potentials made this structure. NEP89 quenched the two films, and PET-MAD relaxed them, and then, with every mass set to 25 u, melted the middle of the stack at 5000 K, held it at 3200 K for 4.5 ps, cooled it to 1400 K in 9 ps and then to 100 K, and relaxed it. r²SCAN at 500 eV (PAW, Γ point, dipole correction) then relaxed it for up to 12 steps, towards 0.12 eV/Å. Atoms tagged 0 stayed where the potentials put them, and those tagged 2 moved as one body. The undoped stacks' and crystalline oxides' values were calculated beforehand in the DFT code, with the same PAW files. A threshold shift is the vacuum step of a blank, which is the same stack with a layer of HfO₂, less this stack's.", "check_against_measurements": "This method missed its check: for six elements, differences between mean shifts were 0.32 V off, where 0.25 was allowed and predicting no change gives 0.44. That supports a large change's direction, and not its size. The other quantities are unchecked. No measured shift was compared for Ce. No measured shift was compared for Ga.", "limits": "There is no silicon channel, gate metal or fixed charge, and the layer was put at the interface by hand. The potentials have no explicit long-range electrostatics. PET-MAD's energies favour large dipoles more than r²SCAN's do, so it probably exaggerates differences between layers. The slab's free faces can set its gap. The melt's height is fixed by an assumed volume for each oxide, which the added thickness mostly repeats.", "note": "This is one small glass. Its step scatters from glass to glass by 0.6 to 1.2 V, depending on the layer, so only the mean of many is a prediction. A state's shares are as the DFT code divides it among the atoms, and another division would give other shares.", "zero_of_the_shifts": "The blank only adds HfO₂ to HfO₂, which should shift nothing, yet its vacuum step lies 0.26 ± 0.05 V from that of the stack with no layer, for an unknown cause. So the zero of these shifts is unsure by about that much, and those from the blank were mostly more negative than the measured ones. This layer's mean shift is negative from the blank and positive from the stack with no layer, so the calculation doesn't show which way it moves a threshold.", "threshold_shift_of_all_cells_V": {"mean": -0.253, "standard_error": 0.059, "cells": 126, "mean_from_the_stack_with_no_layer": 0.024}, "r2SCAN": {"vacuum_step_hafnia_less_silica_eV": -2.016, "slab_gap_eV": 1.83, "highest_filled_state_shares": {"O": 0.94, "Si": 0.01, "Hf": 0.01, "Ce": 0.02, "Ga": 0.01}, "lowest_empty_state_shares": {"O": 0.04, "Si": 0.0, "Hf": 0.0, "Ce": 0.96, "Ga": 0.0}, "threshold_shift_V": 0.515, "largest_force_left_eV_per_angstrom": 0.066, "dopants": {"Ce": {"effective_coordination_number": 5.11, "oxygen_bond_angstrom": 2.232, "share_of_its_oxygens_on_Si": 0.38, "share_of_its_oxygens_on_Hf": 0.57}, "Ga": {"effective_coordination_number": 3.92, "oxygen_bond_angstrom": 1.838, "share_of_its_oxygens_on_Si": 0.44, "share_of_its_oxygens_on_Hf": 0.5}}, "Si_O_Si_bridges": 39, "oxygens_on_one_Si": 18, "O_O_bonds": 0}, "structure_from_the_learned_potentials": {"cell_angstrom": [10.5, 10.5, 29.0], "elements": "O Si O O O O Si O O O Si O O O Si O O Si O Si O Si O O O Si O Si Si O Si Si O O O O Si O O O O O Si O O O O O Si Si Si Si O O O O O O O O Si O O Si Si Si O O Si O Si O O Hf O Hf Hf Hf Hf O Hf O Hf Hf O O Hf O Hf O Hf O Hf O O Hf O O O Hf O Hf O O O O O O O O O O Hf O O O O O O O O O O O Hf Hf Hf O Hf O O Hf O O O O Hf O Hf O Hf O O O Ce O O O O O Ga O O Ce Ga O Ga O O O O Ga O Ce O Ce", "tags": "0101000010011010010001010111010000100011110111101101010110111110100100111122112212211212121122221111122122211221212221111222122111121211122221211111111111111111111111", "positions_angstrom": [[2.121, 7.28, 5.289], [5.807, 8.042, 9.968], [10.264, 1.556, 8.024], [7.809, 2.018, 11.049], [2.691, 8.242, 7.778], [8.355, 8.876, 6.843], [4.831, 10.38, 6.172], [0.05, 10.174, 6.063], [6.763, 3.002, 13.231], [6.27, 8.581, 8.411], [0.687, 0.964, 6.8], [3.346, 10.448, 12.366], [1.661, 2.86, 9.838], [10.127, 7.461, 5.66], [2.362, 9.164, 12.514], [0.096, 8.623, 8.075], [5.405, 4.219, 6.438], [6.318, 5.178, 9.881], [1.073, 3.748, 7.628], [0.381, 2.865, 8.783], [3.674, 9.359, 5.594], [8.97, 4.834, 10.388], [3.021, 3.514, 5.765], [1.041, 4.122, 12.185], [0.8, 4.905, 5.305], [4.656, 5.75, 15.08], [3.159, 2.659, 11.812], [6.445, 2.659, 11.68], [0.868, 6.426, 5.872], [5.839, 3.973, 10.866], [1.425, 3.586, 6.053], [3.498, 0.993, 8.395], [4.831, 1.484, 5.698], [4.603, 10.494, 7.765], [1.789, 2.804, 14.472], [6.742, 6.724, 6.681], [9.913, 8.779, 6.613], [4.023, 2.496, 7.997], [3.387, 0.724, 9.95], [2.935, 5.239, 10.782], [8.042, 8.118, 12.808], [8.397, 4.76, 11.926], [6.857, 8.356, 6.925], [4.231, 7.597, 9.924], [5.362, 1.46, 11.566], [9.67, 6.295, 10.243], [6.554, 6.682, 10.493], [1.055, 6.288, 7.491], [3.004, 6.882, 10.706], [9.438, 10.336, 16.348], [1.317, 7.613, 8.381], [6.787, 9.202, 12.763], [0.813, 2.128, 5.65], [9.019, 10.099, 10.863], [2.126, 0.716, 7.542], [1.017, 9.374, 11.666], [9.88, 1.424, 12.669], [6.137, 9.443, 5.929], [7.744, 4.759, 9.303], [1.602, 7.333, 9.933], [3.79, 1.205, 11.447], [9.566, 5.143, 18.109], [2.942, 7.668, 12.115], [5.452, 5.758, 7.052], [8.61, 0.83, 11.856], [3.242, 7.932, 6.26], [4.287, 6.706, 6.445], [6.076, 9.034, 11.257], [4.372, 2.923, 6.454], [5.309, 5.519, 8.658], [2.197, 3.76, 11.101], [5.935, 8.895, 14.106], [4.287, 2.184, 19.563], [7.866, 5.673, 17.225], [2.566, 3.416, 21.69], [4.317, 4.83, 22.176], [4.294, 5.867, 18.09], [9.729, 3.605, 19.597], [4.316, 10.078, 22.19], [6.071, 5.942, 21.896], [6.174, 8.635, 19.446], [9.565, 3.412, 21.694], [0.816, 4.828, 22.176], [2.618, 8.506, 19.524], [4.356, 9.797, 19.956], [2.566, 0.69, 21.894], [9.445, 8.563, 19.554], [4.315, 8.704, 23.662], [2.689, 3.183, 16.156], [7.812, 3.455, 23.649], [7.756, 4.548, 13.873], [7.845, 4.213, 20.074], [9.567, 2.162, 23.278], [2.566, 8.664, 21.706], [4.313, 3.458, 23.647], [0.817, 10.076, 22.19], [0.684, 9.894, 20.079], [0.642, 7.446, 19.296], [1.166, 4.608, 16.244], [0.999, 5.932, 17.828], [7.856, 7.408, 18.79], [7.818, 4.828, 22.18], [0.816, 6.262, 23.707], [9.56, 9.806, 17.957], [4.317, 1.019, 23.706], [6.063, 3.418, 21.692], [6.064, 8.666, 21.706], [0.888, 4.725, 19.992], [7.786, 9.727, 20.116], [0.817, 1.018, 23.708], [0.819, 3.457, 23.647], [5.996, 9.338, 17.571], [2.567, 7.409, 23.285], [4.307, 4.681, 20.013], [7.822, 6.262, 23.71], [9.566, 0.685, 21.899], [6.068, 0.69, 21.896], [4.573, 7.341, 19.45], [9.463, 2.201, 18.189], [7.497, 0.156, 12.871], [2.293, 9.959, 18.188], [9.568, 5.94, 21.892], [9.564, 8.662, 21.705], [4.316, 6.263, 23.706], [5.978, 3.475, 19.565], [7.815, 10.076, 22.192], [6.067, 2.166, 23.277], [2.17, 2.096, 17.85], [2.556, 3.249, 19.622], [0.798, 2.181, 19.965], [3.213, 6.115, 14.43], [2.567, 2.167, 23.276], [6.535, 2.1, 18.235], [2.565, 5.942, 21.891], [10.357, 7.055, 13.321], [6.163, 5.055, 18.195], [0.638, 0.792, 18.495], [7.817, 1.017, 23.711], [9.568, 7.408, 23.285], [0.817, 8.704, 23.662], [6.068, 7.411, 23.287], [7.743, 3.929, 16.182], [7.812, 8.702, 23.663], [9.521, 9.109, 15.347], [9.858, 8.171, 11.214], [3.832, 9.603, 16.094], [4.272, 1.89, 16.259], [1.988, 9.02, 14.067], [9.752, 4.112, 14.211], [0.457, 0.478, 16.376], [0.29, 2.794, 13.365], [2.697, 7.248, 17.824], [5.918, 5.453, 14.159], [4.445, 0.704, 17.83], [7.928, 2.304, 17.034], [4.236, 4.601, 16.19], [5.409, 8.735, 15.836], [8.2, 6.406, 15.392], [0.62, 7.068, 16.209], [9.844, 3.622, 9.747], [8.202, 0.801, 16.085], [8.974, 7.712, 14.373], [5.142, 6.899, 16.259], [1.067, 5.568, 14.286], [2.664, 4.646, 18.148], [1.812, 8.942, 16.068]]}, "structure_after_r2SCAN": {"cell_angstrom": [10.5, 10.5, 29.0], "elements": "O Si O O O O Si O O O Si O O O Si O O Si O Si O Si O O O Si O Si Si O Si Si O O O O Si O O O O O Si O O O O O Si Si Si Si O O O O O O O O Si O O Si Si Si O O Si O Si O O Hf O Hf Hf Hf Hf O Hf O Hf Hf O O Hf O Hf O Hf O Hf O O Hf O O O Hf O Hf O O O O O O O O O O Hf O O O O O O O O O O O Hf Hf Hf O Hf O O Hf O O O O Hf O Hf O Hf O O O Ce O O O O O Ga O O Ce Ga O Ga O O O O Ga O Ce O Ce", "tags": "0101000010011010010001010111010000100011110111101101010110111110100100111122112212211212121122221111122122211221212221111222122111121211122221211111111111111111111111", "positions_angstrom": [[2.121, 7.28, 5.289], [5.781, 8.047, 9.915], [10.264, 1.556, 8.024], [7.769, 2.071, 10.891], [2.691, 8.242, 7.778], [8.355, 8.876, 6.843], [4.831, 10.38, 6.172], [0.05, 10.174, 6.063], [6.804, 3.006, 13.141], [6.27, 8.581, 8.411], [0.687, 0.964, 6.8], [3.313, 10.52, 12.36], [1.666, 2.859, 9.819], [10.127, 7.461, 5.66], [2.288, 9.262, 12.313], [0.096, 8.623, 8.075], [5.405, 4.219, 6.438], [6.323, 5.202, 9.862], [1.073, 3.748, 7.628], [0.381, 2.865, 8.783], [3.674, 9.359, 5.594], [8.971, 4.899, 10.249], [3.021, 3.514, 5.765], [1.028, 4.164, 12.062], [0.8, 4.905, 5.305], [4.614, 5.8, 14.778], [3.2, 2.726, 11.766], [6.434, 2.674, 11.602], [0.868, 6.426, 5.872], [5.83, 4.001, 10.833], [1.425, 3.586, 6.053], [3.498, 0.993, 8.395], [4.831, 1.484, 5.698], [4.603, 10.494, 7.765], [1.743, 2.704, 14.241], [6.742, 6.724, 6.681], [9.913, 8.779, 6.613], [4.023, 2.496, 7.997], [3.372, 0.735, 9.948], [2.973, 5.27, 10.765], [8.012, 8.171, 12.562], [8.4, 4.855, 11.78], [6.857, 8.356, 6.925], [4.218, 7.597, 9.85], [5.361, 1.47, 11.528], [9.65, 6.354, 10.022], [6.534, 6.706, 10.482], [1.055, 6.288, 7.491], [3.012, 6.908, 10.661], [9.395, 10.404, 16.01], [1.317, 7.613, 8.381], [6.782, 9.27, 12.576], [0.813, 2.128, 5.65], [8.958, 10.161, 10.638], [2.126, 0.716, 7.542], [1.051, 9.477, 11.321], [9.884, 1.44, 12.435], [6.137, 9.443, 5.929], [7.72, 4.787, 9.208], [1.588, 7.283, 9.915], [3.787, 1.251, 11.423], [9.529, 5.18, 17.792], [2.937, 7.774, 12.022], [5.452, 5.758, 7.052], [8.587, 0.878, 11.654], [3.242, 7.932, 6.26], [4.287, 6.706, 6.445], [6.02, 9.119, 11.121], [4.372, 2.923, 6.454], [5.309, 5.519, 8.658], [2.228, 3.795, 11.034], [5.927, 8.956, 13.9], [4.249, 2.216, 19.221], [7.821, 5.746, 16.954], [2.522, 3.439, 21.338], [4.273, 4.853, 21.824], [4.25, 5.88, 17.76], [9.681, 3.639, 19.25], [4.272, 10.1, 21.837], [6.027, 5.965, 21.544], [6.137, 8.659, 19.12], [9.521, 3.435, 21.342], [0.772, 4.85, 21.824], [2.607, 8.522, 19.182], [4.324, 9.831, 19.609], [2.522, 0.713, 21.541], [9.415, 8.618, 19.209], [4.271, 8.726, 23.309], [2.669, 3.192, 15.846], [7.768, 3.477, 23.297], [7.733, 4.612, 13.694], [7.801, 4.242, 19.725], [9.523, 2.184, 22.926], [2.522, 8.687, 21.354], [4.269, 3.481, 23.295], [0.774, 10.098, 21.837], [0.594, 9.95, 19.74], [0.603, 7.504, 18.941], [1.16, 4.641, 15.927], [0.962, 5.939, 17.518], [7.814, 7.444, 18.443], [7.774, 4.851, 21.827], [0.772, 6.285, 23.355], [9.524, 9.853, 17.608], [4.273, 1.042, 23.354], [6.02, 3.44, 21.34], [6.02, 8.688, 21.354], [0.851, 4.76, 19.643], [7.746, 9.759, 19.768], [0.773, 1.04, 23.356], [0.775, 3.479, 23.295], [5.944, 9.389, 17.266], [2.523, 7.432, 22.933], [4.261, 4.707, 19.675], [7.778, 6.284, 23.358], [9.522, 0.708, 21.546], [6.025, 0.713, 21.544], [4.536, 7.373, 19.116], [9.398, 2.229, 17.864], [7.523, 0.202, 12.709], [2.242, 9.985, 17.882], [9.524, 5.963, 21.54], [9.521, 8.684, 21.352], [4.272, 6.286, 23.353], [5.936, 3.498, 19.22], [7.771, 10.098, 21.839], [6.023, 2.188, 22.924], [2.151, 2.101, 17.522], [2.524, 3.268, 19.28], [0.756, 2.224, 19.625], [3.168, 6.195, 14.172], [2.523, 2.189, 22.923], [6.483, 2.115, 17.903], [2.521, 5.965, 21.539], [10.32, 7.115, 13.03], [6.12, 5.087, 17.886], [0.586, 0.841, 18.165], [7.773, 1.039, 23.359], [9.524, 7.431, 22.933], [0.773, 8.726, 23.309], [6.024, 7.434, 22.935], [7.698, 3.992, 15.916], [7.768, 8.725, 23.311], [9.494, 9.153, 15.049], [9.834, 8.263, 10.967], [3.744, 9.596, 15.782], [4.252, 1.909, 15.916], [1.709, 9.108, 13.808], [9.728, 4.131, 14.023], [0.408, 0.552, 16.049], [0.234, 2.805, 13.187], [2.649, 7.256, 17.507], [5.87, 5.512, 13.856], [4.396, 0.723, 17.486], [7.865, 2.339, 16.701], [4.203, 4.635, 15.869], [5.342, 8.755, 15.572], [8.162, 6.456, 15.121], [0.533, 7.079, 15.906], [9.836, 3.646, 9.705], [8.162, 0.86, 15.727], [8.945, 7.751, 14.096], [5.114, 6.923, 15.982], [1.006, 5.625, 14.003], [2.632, 4.655, 17.818], [1.703, 8.972, 15.802]]}, "run_times": ["melt and quench of 2 cells with the learned potential PET-MAD, 64 runs (166 atoms): 2,570 to 5,156 s each on 4 vCPUs (AMD EPYC, Intel Xeon).", "r²SCAN relaxation, 128 runs (166 atoms): 388 to 4,850 s each on 16 vCPUs (AMD EPYC, Intel Xeon).", "HSE06 single point, 4 runs (166 atoms): 879 to 1,239 s each on 16 vCPUs (AMD EPYC, Intel Xeon)."]}